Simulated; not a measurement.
{"formula": "Ag2MgO4", "space_group": "I4_1/a", "property": "surface energy and band edges", "of": {"face": "(1 0 1)", "terminations": ["half a plane of O, with Mg at 0.14 Å beneath it as cut", "half a plane of O, with O at 0.54 Å and Ag3O2 at 1.70 Å beneath it as cut"]}, "method": {"name": "r²SCAN on a slab", "program": "dft"}, "notes": ["The cut leaves half of one plane on each side, and a face that ends in a whole plane can have very different values.", "The cut breaks 15.4 Mg–O (2.15 to 2.52 Å) and 6.2 Ag–O (1.99 to 2.01 Å) bonds per nm², for the two new faces together.", "The slab's two sides differ, so its energy and stress are their means, and any pair of numbers is in the order of the terminations.", "The slab is bare and stoichiometric. A learned potential (PET-OMat) chose its cut and starting positions, from which r²SCAN relaxed it, with its middle held.", "The remaining notes are on the crystal's structure and ground state.", "In our tests on oxides and fluorides of Cu or Ag that is beyond divalent, the gap in r²SCAN was typically 45 to 65% narrower than HSE06's, which may itself be too wide."], "caution": "Some of these results are doubtful; see the notes after them.", "values": {"mean_surface_energy_J_per_m2": null, "ionisation_energy_eV": null, "electron_affinity_eV": null}, "structure": {"origin_choice": 2, "cell": {"a": 5.626, "c": 10.077}, "sites": [["Ag", "8c", 0, 0, 0], ["Mg", "4b", 0, 0.25, 0.625], ["O", "16f", 0.1757, 0.0654, 0.8303]], "relaxed_in": "r²SCAN", "starting_structure": "a calculated one from the Alexandria database", "slab": {"atoms": 140, "thickness_A": 24.6, "surface_cell": {"a": 5.63, "b": 11.54, "gamma": 90.0}}}, "ground_state": {"method": "r²SCAN", "program": "dft", "energy_above_hull_meV_per_atom": 88, "magnetic_order": "none"}, "notes_on_the_results": {"notes": ["More than 3.5 Å below the face, neighbouring atoms move 0.5 Å against each other as the slab relaxes, so it may no longer be a piece of this crystal. So its figures are unreliable, and none is given as a value."], "on_the_method": {"known_error": "None applies, since it gives no value."}}, "run_times": {"this_property": ["The learned potential PET-OMat, first guess at the structure, which DFT may not use (14 atoms): 10 s on 4 vCPUs (AMD EPYC).", "The learned potential PET-OMat, screening and relaxations of candidate slabs, 3 runs (at most 128 atoms): from 2.6 min (1 face) to 8.9 min (12 faces) on 16 vCPUs (AMD EPYC), summing to 14 min.", "r²SCAN single point, 25 runs: from 8 s (28 atoms, 40 k-points) to 11 min (140 atoms, 54 k-points, cell with vacuum) on 16 vCPUs (AMD EPYC), summing to 85 min.", "r²SCAN single point, 3 runs: from 13 s (14 atoms, 80 k-points) to 22 s (28 atoms, 40 k-points) on 4 vCPUs (AMD EPYC), summing to 49 s.", "r²SCAN relaxation in a fixed cell, 10 runs (cell with vacuum): from 48 s (84 atoms, 6 k-points, 6 steps) to 14 min (140 atoms, 28 k-points, 10 steps) on 16 vCPUs (AMD EPYC), summing to 42 min.", "r²SCAN single point with band energies, 2 runs (112 atoms, 54 k-points, bands at 17 k-points, cell with vacuum): 7.0 to 8.1 min each on 16 vCPUs (AMD EPYC).", "r²SCAN single point with band energies, 2 runs (14 atoms, bands at 1 k-point): 7 s (4×4×4 k-mesh) and 8 s (5×5×5 k-mesh) on 4 vCPUs (AMD EPYC).", "HSE06 single point with band energies (14 atoms, 5×5×5 k-mesh, bands at 1 k-point): 27 s on 16 vCPUs (AMD EPYC).", "HSE06 single point, 2 runs (70 atoms, 8 k-points, cell with vacuum): 5.5 to 6.1 min each on 16 vCPUs (AMD EPYC).", "Together these used 45 vCPU-hours.", "These runs were for 6 cuts of its faces together."]}}